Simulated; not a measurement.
{"material": "amorphous Si₀.₆Ho₀.₄O₁.₈ on monolayer MoTe₂", "family": "amorphous insulators on monolayer channels", "design": {"channel": "MoTe2", "host": "Si", "guest": "Ho", "share": 0.4, "nitrogen": 0}, "what": "one periodic stack of amorphous Si₀.₆Ho₀.₄O₁.₈ and monolayer MoTe₂, with two interfaces", "formula": "Ho22Mo12H8O103Si33Te24", "method": "A stack is periodic, with one perfect trigonal prismatic sheet of 12 formula units between the two faces of a film of the insulator. The film was melted and quenched alone by the learned potential PET-MAD, with every mass set to 25 u, and four hydrogens on each face, which extra anions balance (two H₂O in an oxide). Restraints kept it within 21 Å, the anions apart, and each hydrogen on an anion near its face. That potential, with D3's dispersion, laid the sheet on the film and set the stack's height. Then r²SCAN+rVV10 relaxed its atoms for up to about eight steps at Γ, and r²SCAN at one other k-point lined up the sheet and the film's middle by the potentials at their atoms. The insulator's edges are medians over 6 cells of the glass alone, which PET-MAD quenched and r²SCAN relaxed. They are from PBE0 with 1/ε∞ of exact exchange, in one snapshot of PET-MAD's zero-point and 300 K vibrations. The sheet is cut from the 2H crystal, as r²SCAN+rVV10 relaxes that. Its edges are the free sheet's in HSE06, each moved as spin–orbit coupling moves r²SCAN's. The code is our DFT code, but for the crystal, the spin–orbit shifts and the glass's ε∞, which are VASP's.", "check_against_measurements": {"summary": "This method failed its check, against 20 barriers for holes by photoemission on MoS₂ and WS₂ of one or more layers. A change of insulator was 1.31 eV off (root mean square), where 0.5 was allowed and predicting no change gives 1.28. The values were 1.0 eV off, and the worst, one each of TiO₂ and ZnO, 2.5 eV. Three changes of channel on silica were 0.95 eV off, against 0.57. Six conduction edges by internal photoemission were from 0.4 eV too low to 1.4 eV too high. These figures are from before hydrogen was tethered to the anions in the melt. The channel's gap, which the barrier for electrons subtracts, is unchecked, as are the density, the permittivity and the bonds.", "properties": {}}, "known_limit": "Where our DFT code holds a lanthanide's 4f shell in the core, it uses pslibrary's PAW files with an added f projector. That projector was set by agreement with VASP, so a repeat in VASP isn't wholly independent.", "caveats": ["The barriers rest on the dipoles of the film's faces, which the potential and the assumed amount of hydrogen set, and the standard errors leave that out. The potential feels no long-range field, and nothing keeps a film unpolarised. So a stack's barriers are for the film's middle, between faces whose own can differ by 2 eV. An insulator that is grown on a sheet may meet it quite differently, and its screening of the sheet's gap isn't included.", "A stack has a gap if r²SCAN gives it over 0.3 eV at its one k-point. The others are averaged in, and the mean is unsound if they are the majority.", "The learned potential treated Ho as Y. DFT has Ho with its 4f shell in the core, so the edges leave out any 4f levels.", "By our own rule, a cell is partly crystallised if its cations' strongest Bragg peak is over half a perfect crystal's. Glassy ones have 0.15 to 0.4 of it, and some lie between.", "The hybrid's gaps of these glasses can miss those of real films by about 2 eV either way. Silica's is 9.9 eV against a measured 8.9 (Afanas'ev and Stesmans, 2000).", "The quick quench leaves defects in some films, such as molecules of water, or silicon with under four anions."], "against_photoemission": "This very pair wasn't compared. In the check's SiO₂ on multilayer MoTe₂, the insulator's conduction edge over the channel's valence edge is 0.28 eV below one group's measured value. This design may miss by another amount.", "this_stack": {"electron_barrier_ev": 3.467, "hole_barrier_ev": 2.874, "r2scan_gap_at_one_k_point_ev": 0.078}, "mean_of_all_stacks": {"electron_barrier_ev": 2.459, "hole_barrier_ev": 3.882, "percent_with_a_gap": 93.75}, "partly_crystallised": false, "strongest_bragg_peak_of_the_cations": 0.173, "closest_pair_across_without_hydrogen": {"atoms": "Te–O", "angstrom": 2.6}, "hydrogens_on_no_anion": 0, "oxygens_with_two_or_more_hydrogens": 0, "silicons_with_under_four_anions": 2, "quench_ps": 14.7, "structure_from_learned_potential": {"lattice_angstrom": [[12.271, 0.0, 0.0], [-6.135, 10.627, 0.0], [0.0, 0.0, 27.455]], "sites_fractional": [["Mo", 0.1714, 0.6686, 0.0453], ["Te", 0.8378, 0.3359, 0.9794], ["Te", 0.8363, 0.3343, 0.1103], ["Mo", 0.3375, 0.0013, 0.0429], ["Te", 0.0043, 0.6673, 0.9794], ["Te", 0.0038, 0.6694, 0.11], ["Mo", 0.1704, 0.168, 0.0437], ["Te", 0.8353, 0.835, 0.98], ["Te", 0.8389, 0.8349, 0.1104], ["Mo", 0.337, 0.5011, 0.0454], ["Te", 0.0023, 0.167, 0.9795], ["Te", 0.0052, 0.1679, 0.1106], ["Mo", 0.5039, 0.8354, 0.0446], ["Te", 0.1705, 0.5016, 0.9801], ["Te", 0.1701, 0.5014, 0.1108], ["Mo", 0.5022, 0.3334, 0.0454], ["Te", 0.1696, 0.001, 0.9773], ["Te", 0.1708, 0.0009, 0.1073], ["Mo", 0.6704, 0.6679, 0.0454], ["Te", 0.3381, 0.3357, 0.9793], ["Te", 0.3353, 0.3329, 0.1104], ["Mo", 0.8368, 0.0017, 0.0456], ["Te", 0.5042, 0.6673, 0.9797], ["Te", 0.5036, 0.6688, 0.1106], ["Mo", 0.6709, 0.1675, 0.044], ["Te", 0.3364, 0.8328, 0.9783], ["Te", 0.3374, 0.8369, 0.1099], ["Mo", 0.8366, 0.5017, 0.045], ["Te", 0.5044, 0.1696, 0.9783], ["Te", 0.5046, 0.1666, 0.1088], ["Mo", 0.0033, 0.8343, 0.0435], ["Te", 0.6693, 0.5016, 0.98], ["Te", 0.6697, 0.5005, 0.1106], ["Mo", 0.0038, 0.3346, 0.0454], ["Te", 0.6711, 0.0003, 0.9788], ["Te", 0.67, 0.0018, 0.1103], ["O", 0.0808, 0.8472, 0.4965], ["Ho", 0.4466, 0.4693, 0.5978], ["O", 0.6989, 0.8881, 0.2488], ["Si", 0.9466, 0.3026, 0.2993], ["O", 0.2363, 0.6227, 0.4811], ["O", 0.3614, 0.9125, 0.3413], ["O", 0.8424, 0.7925, 0.2689], ["Si", 0.2155, 0.0571, 0.2402], ["O", 0.612, 0.5994, 0.6393], ["O", 0.4072, 0.7771, 0.61], ["Si", 0.2288, 0.4881, 0.504], ["Si", 0.0647, 0.717, 0.8088], ["O", 0.512, 0.4529, 0.4259], ["O", 0.3636, 0.3111, 0.5475], ["O", 0.0869, 0.3763, 0.5062], ["O", 0.8649, 0.7435, 0.6454], ["Si", 0.1295, 0.6128, 0.4437], ["Ho", 0.1789, 0.9022, 0.3621], ["Ho", 0.7835, 0.069, 0.3837], ["O", 0.779, 0.2019, 0.7776], ["Si", 0.6372, 0.6759, 0.518], ["O", 0.2631, 0.9182, 0.5613], ["Ho", 0.5496, 0.0705, 0.7476], ["Si", 0.5634, 0.6272, 0.7762], ["O", 0.8323, 0.1699, 0.5304], ["O", 0.66, 0.0918, 0.4655], ["Si", 0.1769, 0.2215, 0.3821], ["O", 0.3514, 0.2252, 0.4583], ["O", 0.2049, 0.9888, 0.752], ["O", 0.7284, 0.9697, 0.8056], ["O", 0.8489, 0.5722, 0.275], ["Ho", 0.228, 0.5749, 0.6335], ["Si", 0.0629, 0.1665, 0.2777], ["Ho", 0.0809, 0.0384, 0.7954], ["Si", 0.3939, 0.9923, 0.2916], ["O", 0.9148, 0.4919, 0.3559], ["O", 0.1912, 0.0788, 0.5275], ["O", 0.2645, 0.0052, 0.2865], ["Ho", 0.9576, 0.3095, 0.5941], ["O", 0.8375, 0.1647, 0.8675], ["O", 0.9223, 0.6119, 0.8271], ["O", 0.512, 0.133, 0.2937], ["O", 0.317, 0.4665, 0.4651], ["O", 0.8778, 0.8859, 0.7716], ["O", 0.6906, 0.3497, 0.3215], ["Si", 0.2436, 0.3461, 0.7016], ["O", 0.2021, 0.4059, 0.7447], ["O", 0.4297, 0.1322, 0.5253], ["O", 0.4938, 0.1382, 0.8085], ["O", 0.8389, 0.1807, 0.6555], ["Ho", 0.9866, 0.2898, 0.7273], ["O", 0.7708, 0.9977, 0.7169], ["O", 0.461, 0.6164, 0.392], ["O", 0.1573, 0.7547, 0.4232], ["O", 0.0952, 0.9369, 0.216], ["Ho", 0.3008, 0.9807, 0.8191], ["Si", 0.9267, 0.5275, 0.5829], ["Ho", 0.4523, 0.286, 0.7892], ["O", 0.8261, 0.6585, 0.9115], ["Si", 0.1473, 0.9337, 0.5433], ["O", 0.0674, 0.7227, 0.7496], ["O", 0.4044, 0.9272, 0.2413], ["Si", 0.3622, 0.1579, 0.4099], ["O", 0.8041, 0.9315, 0.3392], ["O", 0.6371, 0.7622, 0.7434], ["O", 0.2733, 0.1526, 0.8258], ["Ho", 0.4458, 0.7601, 0.5324], ["Si", 0.6212, 0.4627, 0.4624], ["O", 0.4968, 0.3459, 0.6436], ["O", 0.8536, 0.4988, 0.6349], ["Si", 0.7344, 0.039, 0.5003], ["O", 0.0642, 0.5358, 0.5866], ["Si", 0.8009, 0.6878, 0.4037], ["O", 0.1008, 0.1932, 0.4307], ["Si", 0.8339, 0.4505, 0.3047], ["O", 0.6566, 0.6568, 0.8231], ["O", 0.7769, 0.7719, 0.5331], ["Ho", 0.9932, 0.5612, 0.6982], ["Si", 0.3937, 0.4737, 0.416], ["O", 0.8892, 0.3004, 0.4146], ["O", 0.7556, 0.5679, 0.4384], ["Si", 0.5867, 0.2139, 0.3421], ["O", 0.4864, 0.2047, 0.716], ["Si", 0.7549, 0.8955, 0.7595], ["Ho", 0.7287, 0.7845, 0.6112], ["O", 0.3019, 0.5419, 0.5551], ["O", 0.2805, 0.1183, 0.6487], ["O", 0.6068, 0.5302, 0.5117], ["Ho", 0.4841, 0.9736, 0.4208], ["O", 0.5565, 0.7047, 0.4754], ["O", 0.6252, 0.126, 0.3728], ["O", 0.0457, 0.2853, 0.2628], ["Si", 0.5009, 0.9213, 0.6288], ["O", 0.957, 0.963, 0.8676], ["O", 0.3301, 0.0172, 0.422], ["Ho", 0.821, 0.414, 0.7985], ["O", 0.0821, 0.1795, 0.3363], ["O", 0.3778, 0.9062, 0.7668], ["Ho", 0.7818, 0.3025, 0.4811], ["Si", 0.3985, 0.2287, 0.6774], ["O", 0.8512, 0.4037, 0.5487], ["Si", 0.9775, 0.4052, 0.3743], ["O", 0.7893, 0.6542, 0.3476], ["Si", 0.8195, 0.9125, 0.2832], ["O", 0.6403, 0.4042, 0.8279], ["Si", 0.9823, 0.7574, 0.6161], ["O", 0.1096, 0.2163, 0.6891], ["O", 0.2379, 0.1264, 0.3757], ["O", 0.8354, 0.0318, 0.4627], ["Si", 0.4081, 0.9963, 0.5411], ["O", 0.0565, 0.2027, 0.5783], ["O", 0.3384, 0.2929, 0.7172], ["O", 0.4249, 0.6072, 0.7871], ["O", 0.1872, 0.1681, 0.2549], ["O", 0.0265, 0.7888, 0.317], ["O", 0.9462, 0.0337, 0.2606], ["O", 0.9523, 0.7727, 0.4187], ["O", 0.0111, 0.4578, 0.7659], ["Ho", 0.2417, 0.8678, 0.7056], ["O", 0.1826, 0.7037, 0.8273], ["O", 0.1075, 0.5135, 0.4022], ["Ho", 0.0175, 0.1721, 0.5001], ["O", 0.8001, 0.4687, 0.7307], ["O", 0.0504, 0.9024, 0.5884], ["O", 0.4567, 0.9632, 0.6759], ["O", 0.3338, 0.118, 0.2027], ["O", 0.8739, 0.9846, 0.6352], ["O", 0.5819, 0.8676, 0.4047], ["O", 0.0874, 0.7527, 0.6493], ["O", 0.7194, 0.7546, 0.4124], ["O", 0.0757, 0.8499, 0.8303], ["O", 0.837, 0.1672, 0.3153], ["O", 0.5062, 0.0105, 0.5828], ["O", 0.6422, 0.9169, 0.5304], ["Ho", 0.6731, 0.4968, 0.682], ["Si", 0.0323, 0.7398, 0.4568], ["Si", 0.3412, 0.1951, 0.5168], ["Ho", 0.2464, 0.6002, 0.7732], ["Si", 0.8288, 0.1217, 0.8095], ["O", 0.9499, 0.6667, 0.5675], ["Ho", 0.8531, 0.7586, 0.8409], ["Si", 0.7855, 0.0325, 0.6593], ["O", 0.4134, 0.91, 0.4972], ["O", 0.5484, 0.6692, 0.5634], ["O", 0.9677, 0.1553, 0.7909], ["O", 0.631, 0.3408, 0.4707], ["Ho", 0.09, 0.0939, 0.6289], ["O", 0.3006, 0.4391, 0.6539], ["O", 0.4865, 0.2315, 0.3765], ["O", 0.5648, 0.5103, 0.7469], ["O", 0.8913, 0.3829, 0.2701], ["Si", 0.8826, 0.7059, 0.3009], ["O", 0.228, 0.6633, 0.7014], ["O", 0.9997, 0.5963, 0.4707], ["O", 0.2961, 0.3659, 0.3784], ["Si", 0.5812, 0.7395, 0.4169], ["O", 0.046, 0.4159, 0.6641], ["O", 0.6436, 0.9379, 0.6357], ["H", 0.6509, 0.8023, 0.2381], ["H", 0.3822, 0.0757, 0.2019], ["H", 0.014, 0.9026, 0.2318], ["H", 0.4832, 0.9289, 0.237], ["H", 0.9037, 0.9992, 0.8718], ["H", 0.8401, 0.5936, 0.8981], ["H", 0.6518, 0.489, 0.8278], ["H", 0.9224, 0.2043, 0.8793]]}, "structure_after_r2scan": {"lattice_angstrom": [[12.271, 0.0, 0.0], [-6.135, 10.627, 0.0], [0.0, 0.0, 27.455]], "sites_fractional": [["Mo", 0.1788, 0.6918, 0.0278], ["Te", 0.8446, 0.3616, 0.9596], ["Te", 0.8446, 0.3606, 0.0913], ["Mo", 0.3461, 0.0262, 0.0263], ["Te", 0.0139, 0.6941, 0.9601], ["Te", 0.0111, 0.694, 0.0919], ["Mo", 0.1809, 0.1938, 0.0258], ["Te", 0.8433, 0.8608, 0.9614], ["Te", 0.8454, 0.8593, 0.0914], ["Mo", 0.3451, 0.5239, 0.0265], ["Te", 0.0128, 0.1938, 0.9618], ["Te", 0.0131, 0.195, 0.0916], ["Mo", 0.511, 0.8607, 0.027], ["Te", 0.1798, 0.528, 0.9603], ["Te", 0.1791, 0.5254, 0.0927], ["Mo", 0.5109, 0.3596, 0.0281], ["Te", 0.1804, 0.0269, 0.9592], ["Te", 0.178, 0.0261, 0.0913], ["Mo", 0.6761, 0.6904, 0.0261], ["Te", 0.3478, 0.3602, 0.9601], ["Te", 0.3438, 0.358, 0.0931], ["Mo", 0.8434, 0.0278, 0.0272], ["Te", 0.5106, 0.6931, 0.9605], ["Te", 0.5112, 0.6925, 0.0919], ["Mo", 0.6775, 0.1937, 0.0256], ["Te", 0.3435, 0.8582, 0.9608], ["Te", 0.3447, 0.8602, 0.093], ["Mo", 0.8448, 0.5276, 0.0257], ["Te", 0.5113, 0.1952, 0.9603], ["Te", 0.5119, 0.1922, 0.0924], ["Mo", 0.0134, 0.8604, 0.0252], ["Te", 0.6774, 0.5268, 0.9596], ["Te", 0.6795, 0.5272, 0.0924], ["Mo", 0.0125, 0.3636, 0.0261], ["Te", 0.6761, 0.0247, 0.9607], ["Te", 0.6777, 0.0281, 0.0925], ["O", 0.081, 0.8425, 0.5029], ["Ho", 0.4386, 0.4654, 0.6029], ["O", 0.6976, 0.8748, 0.257], ["Si", 0.9475, 0.2916, 0.3061], ["O", 0.2396, 0.6209, 0.4861], ["O", 0.3599, 0.9102, 0.3464], ["O", 0.844, 0.7823, 0.2758], ["Si", 0.2149, 0.0467, 0.2402], ["O", 0.5933, 0.5976, 0.6475], ["O", 0.4017, 0.7677, 0.6162], ["Si", 0.2281, 0.4849, 0.5091], ["Si", 0.0788, 0.6811, 0.8203], ["O", 0.5086, 0.4436, 0.4323], ["O", 0.3592, 0.3069, 0.5534], ["O", 0.0847, 0.3747, 0.5112], ["O", 0.8439, 0.7196, 0.6485], ["Si", 0.1307, 0.6094, 0.4491], ["Ho", 0.1833, 0.9013, 0.3667], ["Ho", 0.7778, 0.0548, 0.3894], ["O", 0.7436, 0.1817, 0.7789], ["Si", 0.6334, 0.6688, 0.5242], ["O", 0.2565, 0.908, 0.5697], ["Ho", 0.5257, 0.0671, 0.7552], ["Si", 0.5867, 0.6362, 0.7719], ["O", 0.8303, 0.1679, 0.5345], ["O", 0.6535, 0.086, 0.4723], ["Si", 0.1776, 0.2126, 0.3869], ["O", 0.3455, 0.2141, 0.466], ["O", 0.1695, 0.975, 0.7554], ["O", 0.727, 0.9608, 0.8054], ["O", 0.8511, 0.5628, 0.2829], ["Ho", 0.2239, 0.5699, 0.6381], ["Si", 0.0646, 0.1564, 0.2816], ["Ho", 0.0909, 0.0894, 0.7782], ["Si", 0.3933, 0.9873, 0.2958], ["O", 0.9144, 0.4804, 0.3635], ["O", 0.1864, 0.0711, 0.5373], ["O", 0.2636, 0.9981, 0.2881], ["Ho", 0.959, 0.3093, 0.595], ["O", 0.8153, 0.1614, 0.8673], ["O", 0.9308, 0.5816, 0.8359], ["O", 0.51, 0.1285, 0.3002], ["O", 0.3139, 0.4581, 0.4711], ["O", 0.8937, 0.9027, 0.7649], ["O", 0.691, 0.3406, 0.3294], ["Si", 0.2326, 0.3349, 0.7041], ["O", 0.1912, 0.3909, 0.7486], ["O", 0.424, 0.1247, 0.5344], ["O", 0.4794, 0.1491, 0.8131], ["O", 0.8343, 0.1783, 0.653], ["Ho", 0.9632, 0.2719, 0.7246], ["O", 0.7855, 0.0144, 0.7183], ["O", 0.4581, 0.6084, 0.3985], ["O", 0.1579, 0.7509, 0.4281], ["O", 0.095, 0.9267, 0.2159], ["Ho", 0.274, 0.001, 0.8223], ["Si", 0.9277, 0.5233, 0.5869], ["Ho", 0.4559, 0.3022, 0.7885], ["O", 0.8386, 0.6872, 0.8979], ["Si", 0.1417, 0.9247, 0.5511], ["O", 0.0671, 0.703, 0.7616], ["O", 0.4086, 0.9214, 0.2469], ["Si", 0.3616, 0.1485, 0.4181], ["O", 0.8059, 0.9223, 0.3462], ["O", 0.6512, 0.7692, 0.7369], ["O", 0.2679, 0.1809, 0.8174], ["Ho", 0.4442, 0.7556, 0.5389], ["Si", 0.6176, 0.4541, 0.4691], ["O", 0.5011, 0.3479, 0.6464], ["O", 0.8538, 0.4909, 0.6389], ["Si", 0.7298, 0.0342, 0.5064], ["O", 0.0665, 0.5357, 0.5905], ["Si", 0.7985, 0.6788, 0.4107], ["O", 0.0959, 0.1831, 0.4343], ["Si", 0.8342, 0.4404, 0.3124], ["O", 0.6951, 0.6756, 0.8135], ["O", 0.7715, 0.7632, 0.5417], ["Ho", 0.9871, 0.5499, 0.7045], ["Si", 0.3913, 0.4655, 0.422], ["O", 0.8906, 0.291, 0.4223], ["O", 0.7524, 0.5577, 0.4449], ["Si", 0.5852, 0.2043, 0.3492], ["O", 0.4742, 0.1963, 0.7184], ["Si", 0.7639, 0.9021, 0.7572], ["Ho", 0.7147, 0.7768, 0.6179], ["O", 0.2995, 0.537, 0.5606], ["O", 0.2764, 0.1262, 0.6491], ["O", 0.6026, 0.5233, 0.5179], ["Ho", 0.4826, 0.9669, 0.428], ["O", 0.5536, 0.7003, 0.482], ["O", 0.6237, 0.1148, 0.3789], ["O", 0.0447, 0.2751, 0.2686], ["Si", 0.4901, 0.9102, 0.6377], ["O", 0.0072, 0.9761, 0.8515], ["O", 0.3281, 0.0072, 0.4297], ["Ho", 0.8052, 0.4032, 0.7998], ["O", 0.0887, 0.1698, 0.3396], ["O", 0.3525, 0.91, 0.7787], ["Ho", 0.778, 0.2956, 0.4859], ["Si", 0.3971, 0.2304, 0.6784], ["O", 0.8539, 0.4007, 0.552], ["Si", 0.9789, 0.3955, 0.3817], ["O", 0.7895, 0.6452, 0.3546], ["Si", 0.8207, 0.9017, 0.2901], ["O", 0.6355, 0.4127, 0.8315], ["Si", 0.9717, 0.7469, 0.6227], ["O", 0.0993, 0.1962, 0.6966], ["O", 0.2401, 0.1185, 0.3823], ["O", 0.829, 0.0261, 0.4681], ["Si", 0.4021, 0.9884, 0.5497], ["O", 0.0532, 0.1997, 0.5806], ["O", 0.3362, 0.2931, 0.7187], ["O", 0.4486, 0.6123, 0.7869], ["O", 0.1852, 0.157, 0.2557], ["O", 0.0284, 0.7809, 0.3245], ["O", 0.9457, 0.023, 0.2666], ["O", 0.9488, 0.7658, 0.4261], ["O", 0.9749, 0.425, 0.7636], ["Ho", 0.2247, 0.8495, 0.7171], ["O", 0.1787, 0.6366, 0.8318], ["O", 0.1087, 0.5064, 0.4091], ["Ho", 0.0115, 0.1714, 0.5024], ["O", 0.7989, 0.4868, 0.7357], ["O", 0.0422, 0.8928, 0.596], ["O", 0.4412, 0.9424, 0.6863], ["O", 0.3297, 0.1069, 0.2011], ["O", 0.8674, 0.9784, 0.636], ["O", 0.5795, 0.8606, 0.4107], ["O", 0.0721, 0.7438, 0.6593], ["O", 0.7152, 0.7443, 0.4191], ["O", 0.1043, 0.8155, 0.844], ["O", 0.8382, 0.1572, 0.3229], ["O", 0.4971, 0.0035, 0.5932], ["O", 0.6401, 0.9138, 0.538], ["Ho", 0.6847, 0.5065, 0.679], ["Si", 0.0336, 0.7363, 0.4627], ["Si", 0.3358, 0.1874, 0.5248], ["Ho", 0.2631, 0.5857, 0.7744], ["Si", 0.8088, 0.1154, 0.81], ["O", 0.9486, 0.6621, 0.573], ["Ho", 0.9006, 0.776, 0.824], ["Si", 0.7819, 0.0309, 0.6595], ["O", 0.412, 0.9053, 0.5055], ["O", 0.5432, 0.6623, 0.5689], ["O", 0.9523, 0.163, 0.7933], ["O", 0.6262, 0.3316, 0.4781], ["Ho", 0.0844, 0.0882, 0.6291], ["O", 0.2853, 0.426, 0.6563], ["O", 0.4875, 0.2222, 0.3852], ["O", 0.573, 0.5104, 0.7452], ["O", 0.8917, 0.3726, 0.278], ["Si", 0.8846, 0.6971, 0.3084], ["O", 0.224, 0.653, 0.7072], ["O", 0.0022, 0.5929, 0.4768], ["O", 0.2948, 0.3579, 0.3843], ["Si", 0.578, 0.7319, 0.4232], ["O", 0.0439, 0.4083, 0.6663], ["O", 0.6352, 0.9306, 0.6431], ["H", 0.6619, 0.7958, 0.2401], ["H", 0.3806, 0.0674, 0.1988], ["H", 0.0149, 0.8912, 0.2326], ["H", 0.4863, 0.92, 0.2439], ["H", 0.9513, 0.0075, 0.8599], ["H", 0.8554, 0.6219, 0.8859], ["H", 0.6584, 0.5013, 0.8295], ["H", 0.9016, 0.2023, 0.8783]]}, "definitions": "The barrier for holes is the channel's valence edge less the insulator's, and that for electrons is the insulator's conduction edge less the channel's. By our own rule, the glass's valence edge passes over one filled level for every 20 anions, which in oxides usually puts it 0.2 to 0.7 eV under the highest, and with nitrogen can put it further. Its conduction edge passes over up to as many empty levels that are spread over fewer than ten atoms.", "run_times": ["r²SCAN and HSE06 on the channel in our DFT code, 2 runs (3 to 12 atoms): 17 to 235 s each on 16 vCPUs (AMD EPYC, Intel Xeon).", "melt, quench and vibrations of the glass with PET-MAD, 6 runs (112 atoms): 2,403 to 2,603 s each on 4 vCPUs (AMD EPYC).", "r²SCAN relaxation of the glass in our DFT code, 6 runs (112 atoms): 119 to 552 s each on 16 vCPUs (AMD EPYC, Intel Xeon).", "levels of the glass in our DFT code, once with HSE06 and twice with dielectric-dependent PBE0, 6 runs (112 atoms): 223 to 451 s each on 16 vCPUs (AMD EPYC, Intel Xeon).", "melt and quench of the film with PET-MAD, 16 runs (166 atoms): 2,408 to 3,387 s each on 4 vCPUs (AMD EPYC).", "relaxation of the sheet on the film with PET-MAD and D3, 16 runs (202 atoms): 438 to 1,472 s each on 4 vCPUs (AMD EPYC).", "r²SCAN+rVV10 relaxation of the stack in our DFT code, 16 runs (202 atoms): 120 to 511 s each on 16 vCPUs (AMD EPYC, Intel Xeon)."]}